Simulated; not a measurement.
{"step": "CH3CH(CH3)OH* → CH3C(CH3)OH* + H*", "covered_by": "PhEt*, 3 in the cell, or 1.7 a nm²", "abbreviations": {"PhEt": "ethylbenzene, C8H10"}, "face": "Mo(110)", "about": "Part of a network of reactions for the thermal atomic layer deposition of Mo on itself. The slab was cut from the crystal at rev-vdW-DF2's lattice (a = 3.149 Å), and is 6.7 Å thick, with its lowest 50% of atoms held. In rev-vdW-DF2's tests of this slab with Cl, CO and an adatom, a finer k-mesh than the energies' moved an energy of adsorption by up to 0.03 eV (1.5%), a wider cell (where the site was the same) by 0.02 eV (0.8%), and more held layers by 0.02 eV (0.9%), where the percentages are of those energies' mean size. ", "method": "Plane-wave PAW DFT in our DFT code. rev-vdW-DF2 made the structures and vibrations, from starts that learned potentials proposed, and r²SCAN+rVV10, optB88-vdW and RPBE are single points on those structures. optB88-vdW is close kin to rev-vdW-DF2, so their agreement shows little. RPBE has no dispersion, so it binds large fragments too weakly, to the slab and to each other. A star marks what is adsorbed. Energies are electronic, with no zero-point energy unless they say so. PET-MAD ran with D3 dispersion. The slab is Mo100, with its lowest 50 atoms held, in a cell of 1.75 nm² by 25 Å, with a dipole correction. Its k-mesh is 2×2 shifted for structures and 3×3 for energies, which are extrapolated from a Gaussian smearing of 0.2 eV. Each energy had a search for lower electronic states. rev-vdW-DF2's also tested for a magnet, and the other methods have spin only where it found one. In a bond or a structure the slab's atoms are marked (s) and the layer's (l), and z is from the slab's highest atom under the layer alone. Atoms count as bonded within 1.22 times the sum of their covalent radii plus 0.1 Å, and hollows of different stacking aren't told apart. Wavenumbers are with the slab held still, so by the reduced mass the stretch of a bond to one of its atoms is too low, by up to about half where that atom is much the lighter. The layer is held still too, so the stretch of a heavy atom's bond to one of its light atoms can be several times too low. The layer's copies are spectators, and whatever the equation names is added to them. Every structure has that same count, which stay whole on the slab but are arranged anew, and its energy is taken against the layer alone, as its own search arranged it, which needn't be the lowest way. What is added can squeeze the spectators into the rest of a small cell, which can cost more than on a wide face at this coverage. Only a metal atom that is added, bare or in a complex, may bond to spectators, and not if one of its ligands is their like. Any other bond to one counts as another species, and so as another step. Whether such a layer would form, or last at a process's temperature, isn't tested here. Each reactant and product is at its lowest found, in a cell of its own with the whole layer.", "the_layer_alone_in_rev-vdW-DF2": {"copies_by_their_bonds": {"C to 1 Mo (×3); C to 2 Mo (×2); C to 3 Mo": 3}}, "search": "The learned potential PET-MAD began 18 scans and 40 guesses with the bonds half made, tried tops in 80 further arrangements of the spectators, and refined the lowest. DFT tried 3 of its lowest paths, and a lower one may exist. Moves between sites, of the spectators too, are taken to be faster than the step.", "known_errors": ["Against 15 barriers of small molecules on Ru, Rh, Ir and NiAl, derived from measurements (three are those of functionals that match molecular beams, one of them RPBE), the mean absolute error was 0.41 eV (46% of the mean size) in rev-vdW-DF2, 0.50 (55%) in r²SCAN+rVV10, 0.35 (39%) in optB88-vdW and 0.16 (18%) in RPBE. On average rev-vdW-DF2 put the 7 from the gas 0.56 eV (77%) too low, the 5 splittings on the surface 0.29 eV (31%) too low and the 3 recombinations 0.28 eV (22%) too high. In rev-vdW-DF2, 29 differences between them of over 0.2 eV (0.87 on average) were 58% off, and 86% had the right sign. So rev-vdW-DF2 missed our pass mark (0.2 eV and 25%, with differences under 50% off and 85% right in sign). RPBE met it. Trends between faces are barely tested. No measured case had a halogen, a precursor or a large ligand, or was on Mo or a silicide.", "That check is of clean faces. Among spectators only two values were checked, water's binding among O on Ru and CO's barrier to burning among O on Rh (with 0.44 of a layer, against the measured 0.5), and the mean absolute error was 0.18 eV (20% of the mean size) in rev-vdW-DF2, 0.33 (37%) in r²SCAN+rVV10, 0.18 (21%) in optB88-vdW and 0.27 (30%) in RPBE. These are too few for a pass.", "A lower arrangement may exist. A fragment that is no step's reactant has seldom had such a start.", "Of 161 random states and tops on covered faces, a search twice as long from another seed found one lower by over 0.1 eV for 29 (18%), by 1.12 eV at most, and only a higher one for 25. It found one for 1 of the 2 that had none.", "In 14 random cases with no spin in the narrower cells, VASP's r²SCAN+rVV10 gave the saddles' heights over their two ends within 0.008 eV of this program's on average (1.0% of their mean size), and 0.04 eV at worst."], "outcome": "The top is a saddle that was converged on DFT's forces, with a negative curvature along its mode. DFT relaxations from its two sides gave the structures before and after it. Those could stop at 0.05 eV/Å, so either may be a shelf and no true minimum.", "top_above_the_reactants_eV": {"covered": {"rev-vdW-DF2": 0.99, "r²SCAN+rVV10": 1.05, "optB88-vdW": 1.07, "RPBE": 1.3, "range": "0.31 eV, 28% of their mean size (0.08 eV without RPBE)"}, "clean": {"rev-vdW-DF2": 0.88, "r²SCAN+rVV10": 0.92, "optB88-vdW": 0.95, "RPBE": 1.1}}, "top_above_the_free_molecule_eV": {"covered": {"rev-vdW-DF2": 0.16, "r²SCAN+rVV10": 0.12, "optB88-vdW": 0.13, "RPBE": 1.55, "range": "1.43 eV, 292% of their mean size (0.04 eV without RPBE)", "signs": "agree"}, "clean": {"rev-vdW-DF2": -0.15, "r²SCAN+rVV10": -0.27, "optB88-vdW": -0.13, "RPBE": 0.97}}, "rise_of_the_top_from_the_clean_face_eV": {"rev-vdW-DF2": 0.31, "r²SCAN+rVV10": 0.39, "optB88-vdW": 0.26, "RPBE": 0.58, "range": "0.32 eV, 83% of their mean size (0.13 eV without RPBE)", "signs": "agree"}, "rates": {"about": "By transition-state theory, at kT/h over the highest in free energy of the top and the two sides, with no tunnelling, diffusion or count of equivalent paths. Where two fragments meet, a constant is per site, and is to be multiplied by both coverages. The adsorbate's atoms vibrate harmonically on a rigid slab, with imaginary modes and those under 50 cm⁻¹ raised to that, which understates the entropy of what is loosely bound. They leave out the layer's own vibrations and the entropy of its arrangements. The products apart have no energy here, so no rise to them is counted.", "°C": [200, 300, 400], "forward": {"rev-vdW-DF2_zero_point_change_to_the_top_eV": -0.2, "rev-vdW-DF2_prefactor_over_the_top_at_300_°C_per_s": "4.0e+12", "log10_rate_constant_per_s": {"rev-vdW-DF2": [4.0, 5.6, 6.7], "r²SCAN+rVV10": [3.5, 5.1, 6.3], "optB88-vdW": [3.2, 4.9, 6.1], "RPBE": [0.8, 2.9, 4.4], "range": [3.2, 2.7, 2.3], "range_without_RPBE": [0.8, 0.7, 0.6]}}, "from_the_gas": {"about": "Of an ideal gas that is trapped at every collision, and then either leaves or takes this step, on 15 sites a nm². It assumes a free way to where the path begins, which may be a ready hole in the layer, so the real chance may be orders of magnitude lower.", "collisions_per_site_and_s_at_10_Pa": [10000.0, 9500.0, 8700.0], "log10_chance_per_collision_if_the_way_in_is_free": {"rev-vdW-DF2": [-4.5, -4.4, -4.2], "r²SCAN+rVV10": [-4.1, -4.0, -3.9], "optB88-vdW": [-4.1, -4.1, -4.0], "RPBE": [-19.3, -16.6, -14.6], "range": [15.2, 12.6, 10.7], "range_without_RPBE": [0.4, 0.4, 0.3]}}}, "in_rev-vdW-DF2": {"apart": {"CH3CH(CH3)OH*": "O to 1 Mo", "H*": "H to 3 Mo"}, "along_the_path": {"before": {"eV_against_the_top_on_the_structures_mesh": -0.94, "parting_C5–H6_Å": 1.11, "bonded": "O to 1 Mo"}, "top": {"eV_against_the_top_on_the_structures_mesh": 0.0, "parting_C5–H6_Å": 1.5, "bonded": "C to 1 Mo; H to 1 Mo; O to 1 Mo"}, "after": {"eV_against_the_top_on_the_structures_mesh": -1.15, "parting_C5–H6_Å": 2.77, "bonded": "C to 1 Mo; H to 3 Mo; O to 2 Mo"}}, "at_the_top": {"bonds_to_the_slab_Å": {"C5–Mo(s)": [2.47], "H6–Mo(s)": [1.81], "O11–Mo(s)": [2.44]}, "own_bonds_Å": {"C1–C5": 1.51, "C5–C7": 1.52, "C5–O11": 1.49}, "bader_charge_e": -0.41, "bader_charges_e": {"C1": 0.01, "C5": 0.23, "C7": 0.02, "O11": -1.05}, "work_function_eV": {"the_layer_alone": 3.58, "with_it": 3.48}, "wavenumbers_cm-1": "1033i 64 86 114 142 175 225 243 278 388 406 482 538 583 673 881 912 975 1063 1081 1113 1265 1335 1350 1402 1413 1419 1437 1751 2852 2912 2935 2986 2990 2999 3181", "to_the_nearest_spectators_Å": ["H8–H(l) 2.08", "H4–H(l) 2.31", "H8–H(l) 2.53"], "structure_Å": "C1 0.00 0.00 2.96; H2 -0.54 -0.06 3.93; H3 1.06 -0.24 3.13; H4 -0.41 -0.77 2.28; C5 -0.11 1.39 2.37; H6 1.08 1.45 1.48; C7 0.40 2.44 3.33; H8 0.42 3.44 2.86; H9 -0.23 2.48 4.24; H10 1.43 2.20 3.64; O11 -1.57 1.63 2.14; H12 -1.68 2.61 2.03; Mo(s) 0.16 1.61 -0.07; Mo(s) -2.57 1.61 -0.08; H(l) -0.92 5.02 2.85; H(l) -2.56 -1.56 2.48; H(l) 2.76 4.38 2.77"}}, "notes": ["Some of the clean face's values are from a cell of another width.", "In RPBE the reactant lies above the free molecule at this structure, so barriers and rates from that state mean little there."], "doubts": ["The barrier to getting through the layer from the gas has no estimate here, and may be what limits this step."], "run_times": ["a search for a fragment's layers with the learned potential PET-MAD (226 atoms): 3,383 s on 16 vCPUs (AMD EPYC).", "anneals by molecular dynamics, and relaxations with a learned potential, and not DFT (154 atoms): 136 s on one shared H100.", "relaxations with a learned potential, and not DFT (154 atoms): 2 s on one shared H100.", "rev-vdW-DF2 relaxation of a slab in our DFT code, 5 runs (154 atoms): 256 to 524 s each on 16 vCPUs (AMD EPYC).", "a run of our DFT code that needed more memory, 2 runs (154 to 166 atoms): 186 to 498 s each on 16 vCPUs (AMD EPYC, Intel Xeon).", "rev-vdW-DF2 single point on a slab in our DFT code, with a search for lower electronic states, 2 runs (154 to 166 atoms): 259 to 272 s each on 32 vCPUs (AMD EPYC).", "a search for a fragment's poses with the learned potential PET-MAD (112 atoms): 596 s on 16 vCPUs (AMD EPYC).", "a search for a step's saddles with the learned potential PET-MAD, 2 runs (112 to 166 atoms): 2,188 to 2,278 s each on 16 vCPUs (AMD EPYC, Intel Xeon).", "a search for a fragment's poses among spectators with the learned potential PET-MAD (166 atoms): 674 s on 16 vCPUs (AMD EPYC).", "rev-vdW-DF2 search for a saddle and its ends in our DFT code, with the learned potential PET-MAD choosing the steps (166 atoms): 4,556 s on 16 vCPUs (Intel Xeon).", "rev-vdW-DF2 single point on a slab in our DFT code, with a search for lower electronic states, 2 runs (154 atoms): 61 to 548 s each on 16 vCPUs (AMD EPYC).", "r²SCAN+rVV10 single point on a slab in our DFT code, with a search for lower electronic states, 2 runs (154 to 166 atoms): 332 to 344 s each on 16 vCPUs (AMD EPYC).", "optB88-vdW single point on a slab in our DFT code, with a search for lower electronic states, 2 runs (154 to 166 atoms): 117 to 141 s each on 16 vCPUs (AMD EPYC).", "RPBE single point on a slab in our DFT code, with a search for lower electronic states, 2 runs (154 to 166 atoms): 88 to 136 s each on 16 vCPUs (AMD EPYC).", "rev-vdW-DF2 force constants of an adsorbate by finite differences in our DFT code, 2 runs (166 atoms): 3,110 to 3,460 s each on 16 vCPUs (AMD EPYC, Intel Xeon)."]}